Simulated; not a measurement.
{"formula": "ScB2", "space_group": "P6/mmm", "property": "dilute substitutional solute", "of": {"solute": "Mn"}, "method": {"name": "r²SCAN supercell, relaxed in a fixed cell and corrected for its strain", "program": "dft", "known_error": "In pure non-magnetic metals, plain r²SCAN missed 22 measured heats of solution by 0.13 eV on average and up to 0.5, 32 changes of volume by 0.6 Å³ and up to 3.8, with transition metals' the worst, and 18 bindings with a vacancy by 0.07 eV and up to 0.2, and all three heats at saturation were 0.3 to 0.7 eV too high; no compound was checked."}, "notes": ["One atom of Mn took the place of one of Sc or B in a supercell of 81 atoms that repeats every 9.4 Å, and the atoms were relaxed in the fixed cell. Each of two unlike sites was calculated."], "values": {"replaces": "Sc", "heat_of_solution_from_its_element_eV": -0.7, "chemical_potential_of_the_replaced_atom_for_that_heat_from_its_element_eV": -2.66, "heat_of_solution_at_saturation_eV": 0.99, "change_of_volume_Å3_per_solute_atom": -5.5, "solute_moment_μB": 3.4}, "structure": {"cell": {"a": 3.142, "c": 3.526}, "sites": [["Sc", "1a", 0, 0, 0], ["B", "2d", "1/3", "2/3", 0.5]], "relaxed_in": "r²SCAN", "starting_structure": "a measured one from the Crystallography Open Database"}, "ground_state": {"method": "r²SCAN", "program": "dft", "energy_above_hull_meV_per_atom": 0, "magnetic_order": "none"}, "notes_on_the_results": {"notes": ["Its heat of solution on Sc is −0.70 eV, counted from antiferromagnetic δ-Mn (space group Im-3m, lower in r²SCAN than its usual form), so dissolving it gives off heat. That is for the growth of the host that favours the solute most, with a chemical potential, counted from the element at 0 K, of −2.66 eV for Sc, in equilibrium with solid ScB₁₂ from the Materials Project. The heat would be 2.82 eV on B, in the growth that favours each. So those differences needn't be site preferences. The Mn prefers the site of Sc to that of B by 4.86 eV where the host is grown poorest in Sc, and the site of Sc to that of B by 0.86 eV where it is poorest in B. At saturation the heat on Sc is 0.99 eV, with chemical potentials, counted from the elements at 0 K, of −0.13 eV for Mn and −1.09 eV for Sc, in equilibrium with solid Sc₂MnB₆ from OQMD. That heat depends on how stable solid Sc₂MnB₆ really is, for which only a predicted structure was used. The higher the heat at saturation, the less dissolves.", "With the Mn on Sc, relaxing moves the nearest atoms: 12 B by 0.01 Å inwards. The Mn stays on the site, and as nearest neighbours has 12 B at 2.52 Å. By the cell's stress and the host's bulk modulus, each atom of Mn would shrink the crystal by 5.5 Å³, or 54% of a mean atom's volume. For the fixed cell's strain, 0.01 eV has been taken off its energy there. The Mn has a moment of 3.41 μB. A real solute's may fluctuate or be screened, which this calculation can't show, and its size and heat depend on it. The cell has a net moment of 3.07 μB, along the solute's.", "On B the Mn would change the volume by +10.4 Å³, has a moment of 1.96 μB, and has 3 B at 1.98 Å.", "No site between the atoms was calculated. Each cell was relaxed again after the Mn had been pushed 0.3 Å off its place, so that no symmetry could hold it. That gained no more than 0.02 eV. A lower form may still have been missed. Zero-point motion and the entropy of vibrations are left out."]}, "run_times": {"this_property": ["Choice of a supercell: 3 s on 16 vCPUs (Intel Xeon).", "r²SCAN single point, 3 runs (3 atoms, 18×18×18 k-mesh): 8 s each on 4 vCPUs (AMD EPYC), summing to 24 s.", "r²SCAN single point, 4 runs (81 atoms, spin-polarised): from 21 s (3×3×3 k-mesh) to 2.3 min (6×6×6 k-mesh) on 16 vCPUs (AMD EPYC), summing to 4.6 min.", "r²SCAN relaxation in a fixed cell, 8 runs (81 atoms, 3×3×3 k-mesh): from 10 s (5 steps) to 2.9 min (spin-polarised, 6 steps) on 16 vCPUs (AMD EPYC), summing to 7.9 min.", "Together these used 3.4 vCPU-hours.", "Its runs, timed or not, include those on the perfect crystal, but not any shared ones behind its elements' energies and its competing phases."]}}